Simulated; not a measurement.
{"formula": "Sc6C2S", "space_group": "P-31m", "property": "relaxed structure and formation energy", "method": {"name": "r²SCAN", "program": "dft", "known_error": "On alloys and other crystals with few anions or none in our tests, it missed measured formation enthalpies by 0.05 eV per atom and volumes by 1.5% on average. Its competing phases and elements may have used any of our builds. Put on one zero, their energies agreed within 0.13 meV per atom in nine of ten, but about one magnetic run in fifty ended in another state."}, "notes": ["A learned potential took the relaxation's first steps, and DFT finished it. No distortion of lower symmetry was looked for, except any that an order of spins or orbitals brings, so the crystal may be unstable against one.", "The hull is built from a list of measured and predicted phases of these elements, in the same method. Most of those were relaxed by a learned potential and then loosely by DFT, which in a few left the potential's cell as it was.", "In our tests the cohesive energies of 22 transition metals missed by 0.4 eV per atom on average, and a compound carries its elements' errors in proportion.", "The states at the Fermi level are averaged over about 0.1 eV.", "The formation energy is relative to hcp Sc (ferromagnetic in r²SCAN, unlike the real metal; the moments lower that metal by about 40 meV per Sc atom), graphite and orthorhombic S₈.", "Our list of phases has no other structure of this formula, so none was compared."], "caution": "Some of these results are doubtful; see the notes after them.", "structure": {"cell": {"a": 5.929, "c": 5.611}, "sites": [["Sc", "6k", 0.3644, 0, 0.2314], ["C", "2c", "1/3", "2/3", 0], ["S", "1a", 0, 0, 0]], "relaxed_in": "r²SCAN", "before_relaxation": {"source": "a calculated one from the Alexandria database", "space_group": "P-31m", "cell": {"a": 5.923, "c": 5.642}, "sites": [["Sc", "6k", 0.3647, 0, 0.2299], ["C", "2c", "1/3", "2/3", 0], ["S", "1a", 0, 0, 0]]}}, "values": {"formation_energy_eV_per_atom": -0.841, "energy_above_hull_meV_per_atom": 50, "cohesive_energy_eV_per_atom": 5.55, "band_gap_eV": 0.0, "states_at_fermi_level_per_eV_per_atom": 0.7, "unenhanced_sommerfeld_coefficient_mJ_per_K2_per_mol_of_atoms": 1.64, "density_g_per_cm3": 3.17, "volume_Å3_per_atom": 18.98, "magnetic_order": "antiferromagnetic", "kind_of_order_is_decided_in_this_method": true, "net_moment_μB_per_formula_unit": 0.0, "dimensions_of_bonding": 3, "is_polar": false, "nearest_neighbours_Å": {"Sc–C": 2.29, "Sc–S": 2.52}, "neighbours": {"Sc": "2 C at 2.29 Å, 1 S at 2.52 Å and 8 Sc at 3.05 to 3.42 Å", "C": "6 Sc at 2.29 Å [CSc₆ octahedron, angles 83 to 95°]", "S": "6 Sc at 2.52 Å [SSc₆ octahedron, angles 84 to 96°]"}, "lowest_mixture_of_other_formulas": [{"formula": "Sc6C3S2", "space_group": "C2/m", "share_of_atoms": 0.611, "formation_energy_eV_per_atom": -1.3, "structure_is_from": "Alexandria"}, {"formula": "Sc", "share_of_atoms": 0.222}, {"formula": "Sc2C", "space_group": "R-3m", "share_of_atoms": 0.167, "formation_energy_eV_per_atom": -0.579, "structure_is_by_analogy": true}], "energy_above_that_mixture_meV_per_atom": 50}, "notes_on_the_results": {"notes": ["Through its 2 C and 1 S, Sc shares edges with 3 Sc, and corners with 9 Sc (Sc–C/S–Sc 91 to 180°).", "Only some starts reach its moments, and DFT often gives such a metal moments that the real one lacks, so this one's may not be real."]}, "run_times": {"relaxation_and_ground_state": ["The learned potential PET-MAD, first guess at the structure, which DFT may not use (9 atoms): 8 s on 4 vCPUs (AMD EPYC).", "r²SCAN single point, 7 runs (9 atoms): from 6 s (252 k-points, light settings) to 22 s (252 k-points, spin-polarised, light settings) on 4 vCPUs (AMD EPYC), summing to 1.8 min.", "r²SCAN single point, 7 runs (spin-polarised): from 8 s (18 atoms, 144 k-points, light settings) to 30 s (9 atoms, 9×9×9 k-mesh) on 16 vCPUs (AMD EPYC), summing to 1.8 min.", "r²SCAN relaxation, 3 runs (9 atoms, 7×7×7 k-mesh, 5 steps): from 8 s to 17 s (spin-polarised) on 16 vCPUs (AMD EPYC), summing to 39 s.", "r²SCAN single point with band energies (9 atoms, 9×9×9 k-mesh, bands at 176 k-points, spin-polarised): 16 s on 16 vCPUs (AMD EPYC).", "Together these used 50 vCPU-minutes."]}}